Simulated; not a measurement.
{"formula": "TlCa2TaO6", "space_group": "R3", "property": "effective masses", "method": {"name": "r²SCAN without spin–orbit coupling or phonons, as the bare bands' conductivity masses, averaged over each edge's carriers at 300 K", "program": "The DFT code and BoltzTraP2 26.3.1", "known_error": "We have no test on bands as narrow as its holes', whose masses depend strongly on the functional, and whose real carriers often hop as small polarons, while in our tests the electrons' masses of 12 semiconductors were 8% off HSE06's."}, "notes": ["A carrier's mass is the harmonic mean over directions.", "The distance to the next band is the least at one k-point, among the states within 0.1 eV of the edge.", "Spin–orbit coupling on its heavy atoms can change the masses markedly.", "Coordinates of k are in the reciprocal axes of the conventional cell.", "The remaining notes are on the crystal's structure and ground state.", "The gap in r²SCAN is typically 20 to 30% too narrow, by our tests."], "structure": {"cell": {"a": 5.674, "c": 14.448}, "sites": [["Tl", "3a", 0, 0, 0], ["Ca", "3a", 0, 0, 0.2258], ["Ca", "3a", 0, 0, 0.7285], ["Ta", "3a", 0, 0, 0.5078], ["O", "9b", 0.0307, 0.7422, 0.6013], ["O", "9b", 0.0676, 0.3425, 0.1098]], "relaxed_in": "r²SCAN", "starting_structure": "a calculated one from the Alexandria database"}, "values": {"electron_mass_mₑ": 0.71, "electron_masses_by_direction_mₑ": {"in the ab plane": 0.73, "along c": 0.65}, "electron_density_of_states_mass_mₑ": 1.4, "effective_density_of_conduction_states_at_300_K_per_cm3": 4.2e+19, "conduction_bottom_at": "zone-boundary point k = (0, 0.5, 1)", "distance_to_the_next_conduction_band_eV": 2.31, "hole_mass_mₑ": 5.2, "hole_masses_by_direction_mₑ": {"in the ab plane": 9.1, "along c": 2.8}, "hole_density_of_states_mass_mₑ": 15, "effective_density_of_valence_states_at_300_K_per_cm3": 1.5e+21, "valence_top_at": "near k = (0, 0, 0.92)", "distance_to_the_next_valence_band_eV": 0.0}, "ground_state": {"method": "r²SCAN", "program": "dft", "energy_above_hull_meV_per_atom": 32, "magnetic_order": "none"}, "run_times": {"this_property": ["r²SCAN single point with band energies, 2 runs (10 atoms, 4×4×4 k-mesh): 4 s (bands at 1 k-point) and 17 s (bands at 74 k-points) on 4 vCPUs (Intel Xeon).", "r²SCAN single point with band energies, 4 runs (10 atoms, 4×4×4 k-mesh): from 10 s (bands at 306 k-points) to 27 s (bands at 320 k-points) on 16 vCPUs (Intel Xeon), summing to 60 s.", "BoltzTraP2, band interpolation and Boltzmann transport (10 atoms, 5 bands, 598 irreducible k-points): 11 s on 4 vCPUs (AMD EPYC).", "Together these used 18 vCPU-minutes."]}}